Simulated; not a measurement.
{"formula": "LaAu(CO3)2", "space_group": "C2/c", "property": "orbital make-up of the electronic states", "method": {"name": "r²SCAN, with Löwdin's projections of the states", "program": "our DFT code", "known_error": "In our tests on 61 crystals, our DFT code and VASP agreed within 0.05 eV on a centre and 1 point on a share nine times in ten, but another choice of orbitals often changes a share by 10 to 60% of itself, and typically moves a centre by 0.1 eV, or by 0.3 for an early metal's d and 0.7 for a metal's p."}, "notes": ["Our DFT code projects the states on free atoms' orbitals, made orthogonal by Löwdin's method, and our own script averages over energy, so counts and shares are approximate.", "A shell's centre is the mean energy of the middle 80% of its filled states, over all its element's atoms, and its marks are the means around their 10% and 90% points. Its count includes its share of the bonds, so a formally empty shell has one too.", "What a shell has below the lowest energy that is counted, as in the 2s bands of N, O and F, is left out, so its count can be short.", "Energies are from the valence-band top, and states are counted down to −12 eV. A shell may have gaps between its marks, so its centre is a mean and needn't be a level. Weight in a distant band can pull a mark far out, and the centre too.", "The shares of the highest filled and the lowest empty state are means over any states that are degenerate with them. Those within 0.3 eV can differ, since a flatter band nearby can outweigh that state.", "The rest of the states lies in shells that aren't named, such as most elements' outer s, or in no orbital, as between the atoms. At the lowest empty state it is so large that the named shells are a poor description. Most metals' empty p shells aren't projected on, so their neighbours' counts and shares take in part of that weight.", "The d shell of La is wide enough to take in part of the neighbours' states, so its weight in the filled states can be too high.", "The f shell of La is empty in the free atom, so its count is mixed in from other states, and its weight in the filled states depends much on the projection.", "r²SCAN puts the empty f levels of La too low, so their share of the lowest empty states can be too high.", "These states are calculated without spin–orbit coupling, which would split Au 5d.", "The remaining notes are on the crystal's structure and ground state.", "In our tests on compounds of Rh, Ir, Pd, Pt or Au with oxygen or a halogen, the gap in r²SCAN was typically 30 to 50% narrower than HSE06's, which may itself be too wide.", "With spin–orbit coupling a gap in r²SCAN is usually too narrow, so it needn't be nearer the real one than the gap without."], "structure": {"cell": {"a": 9.75, "b": 9.218, "c": 7.805, "beta": 124.48}, "sites": [["La", "4e", 0, 0.0831, 0.25], ["Au", "4e", 0, 0.5907, 0.25], ["C", "8f", 0.24, 0.3646, 0.205], ["O", "8f", 0.1239, 0.0923, 0.6278], ["O", "8f", 0.1446, 0.2748, 0.2062], ["O", "8f", 0.2141, 0.4241, 0.0366]], "relaxed_in": "r²SCAN", "starting_structure": "a calculated one from the Alexandria database"}, "values": {"filled_shells": {"La 5d": {"electrons_per_atom": 1.0, "centre_eV": -4.45, "lower_mark_eV": -7.9, "upper_mark_eV": -1.4}, "La 4f": {"electrons_per_atom": 0.2, "centre_eV": -2.97, "lower_mark_eV": -6.9, "upper_mark_eV": -0.8}, "Au 5d": {"electrons_per_atom": 9.5, "centre_eV": -1.16, "lower_mark_eV": -3.6, "upper_mark_eV": -0.4}, "C 2p": {"electrons_per_atom": 1.4, "centre_eV": -6.41, "lower_mark_eV": -7.3, "upper_mark_eV": -5.5}, "O 2p": {"electrons_per_atom": 4.7, "centre_eV": -3.7, "lower_mark_eV": -7.7, "upper_mark_eV": -1.0}}, "shares_within_0.3_eV_of_the_valence_band_top_percent": {"Au 5d": 41, "O 2p": 27, "La 5d": 1, "the rest": 32}, "shares_within_0.3_eV_of_the_conduction_band_bottom_percent": {"La 4f": 37, "La 5d": 17, "C 2p": 11, "O 2p": 8, "Au 5d": 6, "the rest": 21}, "shares_of_the_highest_filled_state_percent": {"Au 5d": 49, "O 2p": 18, "La 5d": 1, "the rest": 32}, "shares_of_the_lowest_empty_state_percent": {"Au 5d": 20, "O 2p": 11, "La 5d": 7, "La 4f": 6, "C 2p": 1, "the rest": 55}}, "ground_state": {"method": "r²SCAN", "program": "our DFT code", "energy_above_hull_meV_per_atom": 64, "magnetic_order": "none"}, "run_times": {"this_property": ["Our DFT code, r²SCAN single point with density of states (20 atoms, 4×4×4 k-mesh, 9×9×9 k-mesh for the density of states): 38 s on 16 vCPUs (AMD EPYC)."]}}